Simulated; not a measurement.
{"formula": "CuHg2AlSe4", "space_group": "I-4", "property": "vacancy", "of": {"defect": "Hg vacancy", "site": ["Hg", "2c", 0, 0.5, 0.25], "charge": 0}, "method": {"name": "r²SCAN+rVV10 supercell, relaxed in a fixed cell", "program": "dft", "known_error": "In 25 pure metals the vacancy's energy was 0.3 eV from the measured one on average and up to 1.1 eV off, and five vacancies other than O's in compounds with a gap were 0.2 to 1.1 eV too low; no alloy or metallic compound was checked, and of magnetic compounds only two oxides, whose O vacancies were 0.3 and 0.9 eV too high."}, "notes": ["It is in a supercell of 64 atoms that repeats every 11.8 Å.", "In the compound the chemical potential of Hg is at most its element's, and wherever it is lower, the vacancy costs less by as much.", "This functional tends to spread holes that may really be localised, with a distortion and a deep level, and no starting structure was made to localise a single one.", "Only the neutral defect was calculated, though in a crystal with a gap a charged one may cost less.", "An element's sites are numbered in the order in which the structure lists them.", "The values leave out spin–orbit coupling.", "The remaining notes are on the crystal's structure and ground state.", "r²SCAN+rVV10 puts Cu's and Ag's filled d levels too high, so such a compound's gap is typically 0.6 to 1.1 eV too narrow, and can close."], "caution": "Some of these results are doubtful; see the notes after them.", "structure": {"cell": {"a": 5.887, "c": 11.466}, "sites": [["Cu", "2a", 0, 0, 0], ["Hg", "2b", 0, 0, 0.5], ["Hg", "2c", 0, 0.5, 0.25], ["Al", "2d", 0, 0.5, 0.75], ["Se", "8g", 0.21, 0.2506, 0.8758]], "relaxed_in": "r²SCAN+rVV10", "starting_structure": "a calculated one from the Alexandria database"}, "values": {"formation_energy_with_its_atom_put_in_its_element_eV": 0.96, "the_same_with_no_atom_moved_eV": 1.67, "element_as": "solid Hg (space group R-3m)", "change_of_net_moment_muB": 0.0}, "ground_state": {"method": "r²SCAN+rVV10", "program": "dft", "energy_above_hull_meV_per_atom": 7, "magnetic_order": "none"}, "notes_on_the_results": {"notes": ["Of the sites that DFT relaxed, the cheapest is Hg2.", "Relaxing moves the nearest atoms: 4 Se by 0.26 Å inwards.", "The crystal's gap in r²SCAN+rVV10 is 0.15 eV, and the vacancy leaves 2.0 holes in the valence band or near it. Electrons or holes crowd the band of so small a cell, and an estimate of that, 0.33 eV, has been taken off the energy. Even so, the vacancy's energy can lie 0.5 eV from a lone one's.", "A learned potential (PET-OMat) gave DFT its first guesses, and found no other low minimum by pushing the atoms around this vacancy. Four further starting structures for DFT had a new bond between two of the vacancy's anions. Those gave no clearly lower form. Also relaxed: Hg1, 0.03 eV higher (its largest move is Se's 0.30 Å); Hg2 from a starting structure with bonded anions, 1.26 eV higher (its largest move is Se's 1.09 Å and its shortest new contact is Se–Se at 2.52 Å)."]}, "run_times": {"this_property": ["The learned potential PET-OMat, relaxations of a supercell with a vacancy (63 atoms, 2 defect positions): 27 s on 16 vCPUs (Intel Xeon).", "r²SCAN+rVV10 relaxation in a fixed cell, 7 runs (9 k-points): from 44 s (63 atoms, 5 steps) to 2.9 min (63 atoms, 11 steps) on 16 vCPUs (AMD EPYC), summing to 11 min.", "r²SCAN+rVV10 single point, 16 runs (63 atoms): from 24 s (9 k-points) to 1.8 min (9 k-points, spin-polarised) on 16 vCPUs (AMD EPYC), summing to 18 min.", "r²SCAN+rVV10 single point (8 atoms, 72 k-points): 9 s on 4 vCPUs (AMD EPYC).", "Together these used 7.8 vCPU-hours.", "Its runs, timed or not, include those on the perfect crystal, but not any shared ones behind its element's energy."]}}